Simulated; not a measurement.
{"material": "amorphous SiO₂/largely crystalline HfO₂ with an oxide layer of 75% P and 25% Al", "family": "dipole layers between amorphous silica and largely crystalline hafnia", "design": {"dopant": "P", "codopant": "Al", "share": 25}, "added_cations_1e14_per_cm2": {"Al": 1.81, "P": 5.44}, "method": "Learned potentials made this structure. NEP89 quenched the two films, and PET-MAD relaxed them, and then, with every mass set to 25 u, melted the middle of the stack at 5000 K, held it at 3200 K for 4.5 ps, cooled it to 1400 K in 9 ps and then to 100 K, and relaxed it. r²SCAN at 500 eV (PAW, Γ point, dipole correction) then relaxed it for up to 12 steps, towards 0.12 eV/Å. Atoms tagged 0 stayed where the potentials put them, and those tagged 2 moved as one body. The undoped stacks' and crystalline oxides' values were calculated beforehand in the DFT code, with the same PAW files. A threshold shift is the vacuum step of a blank, which is the same stack with a layer of HfO₂, less this stack's. In trials with P alone, no chain of bonds joined the silica to the hafnia in 3 of 16 cells. The shift of such a cell is that of two separate faces with the oxide between them, and not of a bonded gate stack.", "check_against_measurements": "This method missed its check: for six elements, differences between mean shifts were 0.32 V off, where 0.25 was allowed and predicting no change gives 0.44. That supports a large change's direction, and not its size. The other quantities are unchecked. Measured with Al alone, in other stacks: +40 mV for each 10¹⁴/cm² (Suarez-Segovia et al., IEEE Electron Device Letters), and +0.12 V for 0.56 nm of its oxide (Zheng et al., IEEE Transactions on Electron Devices, 2022). No measured shift was compared for P.", "limits": "There is no silicon channel, gate metal or fixed charge, and the layer was put at the interface by hand. The potentials have no explicit long-range electrostatics. PET-MAD's energies favour large dipoles more than r²SCAN's do, so it probably exaggerates differences between layers. The slab's free faces can set its gap. The melt's height is fixed by an assumed volume for each oxide, which the added thickness mostly repeats.", "note": "This is one small glass. Its step scatters from glass to glass by 0.6 to 1.2 V, depending on the layer, so only the mean of many is a prediction. A state's shares are as the DFT code divides it among the atoms, and another division would give other shares.", "zero_of_the_shifts": "The blank only adds HfO₂ to HfO₂, which should shift nothing, yet its vacuum step lies 0.26 ± 0.05 V from that of the stack with no layer, for an unknown cause. So the zero of these shifts is unsure by about that much, and those from the blank were mostly more negative than the measured ones.", "threshold_shift_of_all_cells_V": {"mean": -0.291, "standard_error": 0.093, "cells": 126, "mean_from_the_stack_with_no_layer": -0.027}, "r2SCAN": {"vacuum_step_hafnia_less_silica_eV": -1.496, "slab_gap_eV": 4.395, "highest_filled_state_shares": {"O": 0.95, "Si": 0.0, "Hf": 0.03, "Al": 0.0, "P": 0.01}, "lowest_empty_state_shares": {"O": 0.38, "Si": 0.0, "Hf": 0.62, "Al": 0.0, "P": 0.0}, "threshold_shift_V": 0.489, "largest_force_left_eV_per_angstrom": 0.092, "dopants": {"Al": {"effective_coordination_number": 3.98, "oxygen_bond_angstrom": 1.752, "share_of_its_oxygens_on_Si": 0.12, "share_of_its_oxygens_on_Hf": 0.62}, "P": {"effective_coordination_number": 3.92, "oxygen_bond_angstrom": 1.533, "share_of_its_oxygens_on_Si": 0.17, "share_of_its_oxygens_on_Hf": 0.65}}, "Si_O_Si_bridges": 45, "oxygens_on_one_Si": 6, "O_O_bonds": 0}, "structure_from_the_learned_potentials": {"cell_angstrom": [10.5, 10.5, 30.0], "elements": "O Si O Si O O O O O O Si O Si O O O O Si O Si O O O Si O O Si O O O O Si Si Si O O Si O Si O O O O O O O Si Si Si O Si O Si Si O Si O O O O Si O Si Si O O O O O O Si O O Hf O O Hf Hf Hf Hf O Hf O O Hf O Hf Hf Hf Hf O Hf O O O Hf O O Hf Hf O O O O O O O O O O O Hf Hf O O O O O Hf O Hf Hf O Hf Hf O O O Hf O O O O O O O Hf O O O O O O O O O O O O O Al O P O O O O P P O O P O O Al P O O P O", "tags": "01110011101001001010010001100110000011100011000111010000011110111111101121121222211212222111122112211222212212121121222121121112222112111112121111111111111111111111111111", "positions_angstrom": [[3.092, 1.121, 7.666], [0.125, 8.556, 11.515], [5.263, 6.406, 9.768], [5.553, 7.853, 10.49], [2.183, 6.984, 5.875], [3.866, 6.94, 7.916], [1.693, 2.19, 9.653], [10.249, 7.801, 10.157], [2.96, 0.754, 11.514], [9.058, 6.115, 8.584], [2.838, 9.731, 10.834], [5.565, 9.463, 7.508], [1.804, 0.98, 8.632], [0.444, 5.208, 10.279], [3.583, 2.873, 5.852], [0.832, 9.074, 6.514], [8.887, 1.367, 10.172], [8.568, 6.41, 7.074], [2.086, 10.072, 9.421], [7.041, 9.083, 8.07], [3.903, 4.361, 8.149], [10.095, 7.568, 12.68], [1.005, 6.893, 8.187], [4.42, 4.039, 6.635], [9.868, 6.897, 6.185], [6.083, 7.361, 11.964], [7.228, 1.324, 13.566], [9.535, 0.22, 5.506], [8.294, 2.97, 8.135], [0.484, 1.65, 11.89], [4.229, 8.869, 10.687], [8.001, 0.454, 6.038], [0.483, 0.132, 6.24], [3.167, 1.306, 6.061], [6.786, 10.088, 5.3], [8.024, 4.979, 6.451], [1.787, 4.998, 11.211], [5.975, 4.722, 11.952], [6.633, 3.355, 11.466], [7.524, 7.674, 7.316], [7.779, 2.079, 5.86], [0.487, 0.898, 7.687], [6.716, 8.695, 9.643], [7.561, 6.017, 13.737], [7.997, 10.326, 7.568], [5.934, 3.531, 6.842], [3.774, 6.914, 6.271], [8.025, 2.664, 9.702], [1.913, 2.008, 11.259], [1.732, 8.845, 11.663], [7.532, 3.424, 6.784], [4.991, 5.854, 14.051], [3.947, 5.738, 9.022], [5.308, 9.598, 5.911], [4.627, 8.132, 5.56], [0.841, 7.464, 6.663], [4.285, 0.281, 5.494], [6.375, 2.656, 9.978], [4.812, 0.197, 15.158], [9.75, 9.878, 11.541], [9.562, 0.963, 11.608], [4.343, 5.45, 5.807], [10.449, 6.444, 9.334], [6.098, 6.026, 12.918], [8.217, 3.672, 11.019], [1.527, 5.78, 12.616], [2.286, 3.522, 11.674], [2.923, 5.646, 10.263], [8.682, 1.29, 12.903], [1.712, 0.873, 5.429], [0.409, 6.483, 13.531], [6.31, 2.187, 12.548], [3.734, 3.268, 22.693], [3.503, 0.074, 16.7], [6.805, 10.229, 13.801], [8.935, 8.514, 24.647], [6.06, 8.441, 17.995], [10.232, 3.263, 24.275], [2.32, 8.516, 23.175], [4.984, 3.264, 24.277], [6.455, 10.264, 22.885], [6.309, 5.322, 18.475], [10.19, 2.467, 20.342], [8.984, 6.763, 22.69], [6.65, 10.395, 20.617], [8.934, 1.516, 24.647], [10.231, 6.763, 24.275], [10.233, 10.263, 24.276], [7.568, 1.514, 23.172], [9.743, 7.399, 17.563], [10.206, 0.325, 18.945], [4.094, 3.122, 20.653], [2.236, 4.346, 16.876], [8.984, 10.263, 22.69], [3.686, 8.517, 24.651], [7.116, 2.655, 16.799], [5.185, 9.404, 19.716], [3.685, 5.02, 24.651], [2.319, 5.017, 23.176], [3.434, 6.664, 20.355], [9.264, 9.347, 17.177], [0.876, 5.014, 24.698], [3.685, 1.517, 24.65], [8.935, 5.015, 24.648], [1.206, 6.766, 22.886], [1.13, 8.015, 17.082], [8.985, 3.264, 22.689], [6.128, 8.513, 24.695], [7.57, 1.61, 21.029], [6.457, 3.263, 22.887], [7.991, 5.129, 20.974], [4.983, 10.263, 24.276], [1.188, 1.926, 19.196], [7.525, 8.569, 21.092], [6.127, 1.514, 24.698], [5.806, 6.734, 16.894], [1.206, 3.264, 22.888], [1.206, 10.266, 22.887], [7.57, 5.014, 23.172], [7.168, 1.991, 14.994], [2.318, 1.515, 23.176], [8.623, 6.992, 20.553], [5.457, 1.561, 17.431], [7.568, 8.514, 23.172], [3.45, 10.32, 20.389], [0.187, 5.595, 17.411], [5.167, 6.806, 19.425], [3.734, 10.265, 22.692], [4.982, 6.763, 24.276], [6.455, 6.763, 22.885], [3.735, 6.767, 22.691], [5.521, 4.201, 19.952], [2.366, 1.523, 20.972], [0.877, 8.514, 24.699], [7.794, 3.782, 18.526], [4.989, 1.209, 20.728], [8.489, 3.238, 20.384], [2.905, 4.903, 21.075], [8.695, 6.834, 15.857], [0.877, 1.513, 24.7], [10.183, 7.374, 19.535], [6.127, 5.013, 24.697], [4.315, 8.975, 17.358], [2.695, 8.479, 20.93], [3.172, 2.226, 16.201], [6.72, 9.47, 16.285], [7.692, 10.036, 18.89], [1.021, 4.041, 19.108], [7.755, 6.955, 18.64], [1.24, 3.177, 14.781], [4.296, 2.876, 17.466], [3.264, 2.851, 18.872], [1.745, 2.958, 16.122], [9.878, 5.406, 14.213], [5.366, 8.34, 14.549], [8.517, 1.304, 17.389], [1.047, 7.424, 14.691], [8.993, 0.038, 18.087], [1.949, 7.99, 15.811], [0.906, 2.187, 17.146], [5.495, 4.091, 17.094], [1.438, 5.056, 18.084], [2.394, 6.1, 18.666], [8.023, 4.421, 15.702], [4.826, 6.888, 15.418], [8.485, 5.626, 14.934], [2.612, 0.281, 18.613], [3.14, 7.058, 15.867], [5.934, 9.677, 14.977], [2.308, 9.456, 15.504]]}, "structure_after_r2SCAN": {"cell_angstrom": [10.5, 10.5, 30.0], "elements": "O Si O Si O O O O O O Si O Si O O O O Si O Si O O O Si O O Si O O O O Si Si Si O O Si O Si O O O O O O O Si Si Si O Si O Si Si O Si O O O O Si O Si Si O O O O O O Si O O Hf O O Hf Hf Hf Hf O Hf O O Hf O Hf Hf Hf Hf O Hf O O O Hf O O Hf Hf O O O O O O O O O O O Hf Hf O O O O O Hf O Hf Hf O Hf Hf O O O Hf O O O O O O O Hf O O O O O O O O O O O O O Al O P O O O O P P O O P O O Al P O O P O", "tags": "01110011101001001010010001100110000011100011000111010000011110111111101121121222211212222111122112211222212212121121222121121112222112111112121111111111111111111111111111", "positions_angstrom": [[3.092, 1.121, 7.666], [0.078, 8.657, 11.444], [5.243, 6.444, 9.801], [5.53, 7.921, 10.473], [2.183, 6.984, 5.875], [3.866, 6.94, 7.916], [1.691, 2.214, 9.629], [10.209, 7.938, 10.061], [2.97, 0.806, 11.486], [9.058, 6.115, 8.584], [2.821, 9.779, 10.827], [5.565, 9.463, 7.508], [1.804, 0.98, 8.632], [0.42, 5.331, 10.341], [3.583, 2.873, 5.852], [0.832, 9.074, 6.514], [8.824, 1.482, 10.249], [8.568, 6.41, 7.074], [2.067, 10.082, 9.415], [7.041, 9.083, 8.07], [3.903, 4.361, 8.149], [10.089, 7.604, 12.565], [1.005, 6.893, 8.187], [4.42, 4.039, 6.635], [9.868, 6.897, 6.185], [6.094, 7.579, 11.967], [7.335, 1.695, 13.67], [9.535, 0.22, 5.506], [8.294, 2.97, 8.135], [0.506, 1.679, 11.873], [4.197, 8.912, 10.662], [8.001, 0.454, 6.038], [0.483, 0.132, 6.24], [3.167, 1.306, 6.061], [6.786, 10.088, 5.3], [8.024, 4.979, 6.451], [1.779, 5.066, 11.223], [6.092, 4.984, 12.035], [6.722, 3.631, 11.486], [7.524, 7.674, 7.316], [7.779, 2.079, 5.86], [0.487, 0.898, 7.687], [6.711, 8.731, 9.636], [7.695, 6.361, 13.715], [7.997, 10.326, 7.568], [5.934, 3.531, 6.842], [3.774, 6.914, 6.271], [8.019, 2.789, 9.722], [1.92, 2.059, 11.233], [1.684, 8.925, 11.641], [7.532, 3.424, 6.784], [5.138, 6.221, 14.153], [3.947, 5.738, 9.022], [5.308, 9.598, 5.911], [4.627, 8.132, 5.56], [0.841, 7.464, 6.663], [4.285, 0.281, 5.494], [6.378, 2.886, 10.035], [4.806, 0.707, 15.34], [9.683, 9.963, 11.571], [9.547, 1.056, 11.651], [4.343, 5.45, 5.807], [10.428, 6.519, 9.337], [6.197, 6.304, 12.97], [8.289, 3.875, 10.965], [1.594, 5.876, 12.626], [2.256, 3.578, 11.66], [2.912, 5.662, 10.245], [8.762, 1.47, 12.985], [1.712, 0.873, 5.429], [0.505, 6.679, 13.484], [6.434, 2.502, 12.606], [3.777, 3.98, 22.695], [3.285, 0.513, 16.655], [6.764, 10.666, 13.924], [8.978, 9.227, 24.65], [5.972, 8.98, 18.062], [10.274, 3.976, 24.278], [2.363, 9.228, 23.177], [5.026, 3.976, 24.279], [6.498, 10.976, 22.887], [6.37, 5.885, 18.484], [10.248, 3.046, 20.334], [9.027, 7.475, 22.692], [6.733, 11.106, 20.582], [8.977, 2.229, 24.649], [10.274, 7.475, 24.277], [10.276, 10.975, 24.278], [7.612, 2.226, 23.174], [9.735, 7.96, 17.54], [10.393, 0.858, 18.961], [4.145, 3.781, 20.664], [2.275, 4.914, 16.843], [9.026, 10.975, 22.692], [3.729, 9.229, 24.653], [7.325, 3.216, 16.852], [5.244, 10.073, 19.732], [3.728, 5.733, 24.654], [2.362, 5.729, 23.178], [3.411, 7.334, 20.318], [9.36, 9.933, 17.202], [0.919, 5.726, 24.7], [3.728, 2.229, 24.652], [8.978, 5.728, 24.65], [1.249, 7.478, 22.889], [1.085, 8.475, 16.861], [9.028, 3.976, 22.691], [6.171, 9.225, 24.698], [7.617, 2.324, 21.04], [6.5, 3.976, 22.889], [8.052, 5.828, 20.981], [5.026, 10.975, 24.279], [1.264, 2.509, 19.2], [7.552, 9.264, 21.098], [6.17, 2.226, 24.7], [5.779, 7.276, 16.941], [1.249, 3.976, 22.89], [1.249, 10.978, 22.89], [7.613, 5.726, 23.174], [7.344, 2.444, 15.058], [2.361, 2.228, 23.178], [8.645, 7.689, 20.552], [5.814, 2.156, 17.645], [7.612, 9.227, 23.174], [3.53, 10.985, 20.42], [0.19, 6.135, 17.433], [5.165, 7.416, 19.44], [3.777, 10.977, 22.694], [5.025, 7.475, 24.278], [6.498, 7.476, 22.887], [3.778, 7.479, 22.694], [5.591, 4.837, 19.994], [2.423, 2.195, 20.976], [0.92, 9.226, 24.702], [7.91, 4.432, 18.573], [5.046, 1.887, 20.762], [8.597, 3.916, 20.434], [2.938, 5.595, 21.067], [8.758, 7.355, 15.793], [0.92, 2.226, 24.702], [10.203, 7.992, 19.502], [6.17, 5.725, 24.7], [4.217, 9.529, 17.396], [2.739, 9.162, 20.938], [3.384, 2.749, 16.277], [6.704, 9.93, 16.377], [7.857, 10.72, 18.944], [1.119, 4.595, 19.084], [7.765, 7.593, 18.636], [1.526, 3.627, 14.749], [4.531, 3.322, 17.551], [3.396, 3.443, 18.868], [1.957, 3.479, 16.126], [9.991, 5.726, 14.346], [5.294, 8.84, 14.627], [8.779, 1.925, 17.415], [1.19, 7.782, 14.462], [9.149, 0.631, 18.124], [1.973, 8.39, 15.641], [1.098, 2.671, 17.11], [5.606, 4.635, 17.121], [1.48, 5.621, 18.049], [2.405, 6.702, 18.617], [8.09, 4.948, 15.797], [4.866, 7.33, 15.437], [8.585, 6.086, 14.958], [2.682, 0.876, 18.635], [3.167, 7.487, 15.832], [5.891, 10.151, 15.094], [2.325, 9.856, 15.316]]}, "run_times": ["melt and quench of 2 cells with the learned potential PET-MAD, 64 runs (170 atoms): 2,314 to 6,516 s each on 4 vCPUs (AMD EPYC, Intel Xeon).", "r²SCAN relaxation, 128 runs (170 atoms): 113 to 1,440 s each on 16 vCPUs (AMD EPYC, Intel Xeon).", "HSE06 single point, 3 runs (170 atoms): 576 to 967 s each on 16 vCPUs (AMD EPYC, Intel Xeon)."]}